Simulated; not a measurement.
{"material": "amorphous SiO₂/largely crystalline HfO₂ with an oxide layer of 75% Pm and 25% Ce", "family": "dipole layers between amorphous silica and largely crystalline hafnia", "design": {"dopant": "Ce", "codopant": "Pm", "share": 75}, "added_cations_1e14_per_cm2": {"Ce": 1.81, "Pm": 5.44}, "method": "Learned potentials made this structure. NEP89 quenched the two films, and PET-MAD relaxed them, and then, with every mass set to 25 u, melted the middle of the stack at 5000 K, held it at 3200 K for 4.5 ps, cooled it to 1400 K in 9 ps and then to 100 K, and relaxed it. r²SCAN in our DFT code at 500 eV (PAW, Γ point, dipole correction) then relaxed it for up to 12 steps, towards 0.12 eV/Å. Atoms tagged 0 stayed where the potentials put them, and those tagged 2 moved as one body. The undoped stacks' and crystalline oxides' values were calculated beforehand in our DFT code, with the same PAW files. A threshold shift is the vacuum step of a blank, which is the same stack with a layer of HfO₂, less this stack's. The learned potential is poor for open 4f shells, so it melted La in place of Pm, and only the DFT relaxation tells the two apart. There Pm is trivalent, with its 4f electrons held in the core, so their levels are left out of the gap.", "check_against_measurements": "This method missed its check: for six elements, differences between mean shifts were 0.32 V off, where 0.25 was allowed and predicting no change gives 0.44. That supports a large change's direction, and not its size. The other quantities are unchecked. No measured shift was compared for Ce. No measured shift was compared for Pm.", "limits": "There is no silicon channel, gate metal or fixed charge, and the layer was put at the interface by hand. The potentials have no explicit long-range electrostatics. PET-MAD's energies favour large dipoles more than r²SCAN's do, so it probably exaggerates differences between layers. The slab's free faces can set its gap. The melt's height is fixed by an assumed volume for each oxide, which the added thickness mostly repeats.", "note": "This is one small glass. Its step scatters from glass to glass by 0.6 to 1.2 V, depending on the layer, so only the mean of many is a prediction. A state's shares are as our DFT code divides it among the atoms, and another division would give other shares.", "caution": "Some of these results are doubtful; see the notes after them.", "zero_of_the_shifts": "The blank only adds HfO₂ to HfO₂, which should shift nothing, yet its vacuum step lies 0.26 ± 0.05 V from that of the stack with no layer, for an unknown cause. So the zero of these shifts is unsure by about that much, and those from the blank were mostly more negative than the measured ones.", "threshold_shift_of_all_cells_V": {"mean": -0.546, "standard_error": 0.064, "cells": 127, "mean_from_the_stack_with_no_layer": -0.279}, "r2SCAN": {"vacuum_step_hafnia_less_silica_eV": -1.389, "slab_gap_eV": 1.174, "highest_filled_state_shares": {"O": 0.94, "Si": 0.04, "Hf": 0.0, "Ce": 0.01, "Pm": 0.01}, "lowest_empty_state_shares": {"O": 0.04, "Si": 0.0, "Hf": 0.0, "Ce": 0.96, "Pm": 0.0}, "threshold_shift_V": -0.136, "largest_force_left_eV_per_angstrom": 0.562, "dopants": {"Ce": {"effective_coordination_number": 5.72, "oxygen_bond_angstrom": 2.276, "share_of_its_oxygens_on_Si": 0.67, "share_of_its_oxygens_on_Hf": 0.5}, "Pm": {"effective_coordination_number": 5.53, "oxygen_bond_angstrom": 2.405, "share_of_its_oxygens_on_Si": 0.73, "share_of_its_oxygens_on_Hf": 0.35}}, "Si_O_Si_bridges": 36, "oxygens_on_one_Si": 24, "O_O_bonds": 0}, "structure_from_the_learned_potentials": {"cell_angstrom": [10.5, 10.5, 29.0], "elements": "O Si Si O O O Si O O O O Si O Si Si O Si Si O O O Si Si O O O O O O O O O Si O O O Si Si O O O Si O O O O Si O Si O Si O O O O Si O O Si Si O O Si Si O O Si O Si O O O Hf O O Hf O O Hf O O O Hf Hf Hf O O Hf O O Hf O O Hf O O O Hf O O O O O O Hf Hf O O O O O O O O O O O Hf Hf O O O O O O Hf Hf O O Hf O O Hf Hf Hf O O O O Hf O Hf Hf Hf Ce O O O Pm O Ce Pm Pm O O O Pm O O O O O Pm O Pm", "tags": "110111100111101011111011101101111001010000000011000001100111110010010000122122112221122122111222111111122111211212221221112122122211222221111221111111111111111111111", "positions_angstrom": [[1.312, 2.482, 9.587], [2.074, 8.438, 9.213], [0.545, 3.571, 8.644], [5.559, 1.204, 17.973], [10.325, 4.504, 9.781], [4.694, 8.176, 17.352], [3.326, 10.217, 14.891], [4.433, 6.752, 5.057], [5.133, 9.379, 5.553], [8.388, 9.233, 10.055], [4.829, 5.476, 9.29], [9.367, 5.543, 10.638], [3.533, 3.055, 12.928], [8.955, 9.348, 6.693], [8.903, 9.355, 13.497], [5.259, 4.156, 5.113], [0.567, 7.842, 11.756], [5.023, 2.797, 13.572], [1.886, 7.408, 12.602], [5.1, 1.753, 9.941], [8.299, 5.037, 11.745], [8.358, 6.497, 7.947], [7.152, 9.064, 11.113], [5.108, 2.64, 15.196], [10.495, 2.952, 11.964], [4.256, 7.725, 7.494], [8.828, 6.548, 9.487], [10.179, 8.902, 12.573], [6.817, 6.023, 7.871], [3.587, 9.614, 13.398], [1.196, 4.263, 14.274], [9.252, 0.121, 14.433], [5.921, 0.616, 9.212], [9.848, 2.943, 7.67], [9.446, 10.3, 7.907], [6.051, 3.994, 13.019], [4.066, 5.213, 5.491], [0.534, 1.831, 10.929], [5.896, 3.523, 7.523], [5.955, 1.586, 5.598], [10.474, 4.151, 5.38], [6.244, 3.152, 5.977], [1.408, 8.662, 7.73], [2.59, 8.597, 5.49], [10.284, 9.016, 5.768], [8.441, 7.936, 7.267], [8.266, 4.176, 15.611], [9.755, 1.023, 10.321], [6.064, 0.06, 6.211], [7.864, 3.404, 5.791], [1.165, 8.214, 6.197], [2.559, 4.74, 5.043], [1.379, 4.453, 7.546], [7.509, 1.055, 9.203], [1.474, 0.939, 11.856], [1.242, 4.994, 5.995], [0.971, 6.608, 6.026], [2.619, 6.834, 9.2], [5.505, 8.806, 16.052], [8.845, 0.115, 9.351], [5.923, 9.861, 10.349], [7.038, 4.072, 9.715], [9.262, 3.897, 6.455], [3.867, 6.323, 8.284], [3.094, 9.536, 9.73], [5.434, 0.229, 7.711], [4.122, 8.143, 5.896], [0.833, 8.414, 10.283], [6.134, 4.733, 8.584], [9.126, 5.378, 7.097], [7.634, 10.082, 6.054], [3.843, 5.244, 7.09], [5.529, 7.682, 19.427], [5.548, 7.719, 22.14], [5.546, 10.442, 21.947], [5.661, 4.724, 19.836], [9.047, 7.718, 22.139], [7.299, 5.233, 23.901], [2.734, 7.517, 17.032], [8.674, 2.955, 14.6], [9.05, 10.442, 21.947], [0.297, 2.792, 23.951], [9.047, 3.94, 23.528], [9.027, 4.962, 19.85], [8.863, 10.249, 19.659], [3.796, 5.233, 23.902], [9.045, 2.468, 22.139], [2.281, 5.014, 19.815], [3.796, 8.041, 23.954], [7.297, 2.791, 23.957], [3.429, 7.525, 13.886], [6.874, 9.206, 19.474], [1.989, 0.897, 18.239], [9.049, 9.189, 23.53], [0.298, 8.041, 23.953], [0.298, 10.484, 23.904], [2.018, 8.509, 18.575], [2.2, 10.177, 19.855], [3.719, 1.12, 20.344], [5.661, 1.523, 12.787], [7.627, 3.407, 16.867], [0.294, 3.901, 19.476], [3.862, 6.359, 20.301], [0.296, 5.234, 23.902], [2.048, 3.939, 23.528], [0.372, 2.093, 18.5], [1.273, 3.213, 16.92], [2.51, 1.056, 15.116], [7.297, 10.482, 23.904], [0.162, 9.244, 20.078], [5.293, 7.797, 14.79], [9.049, 5.193, 21.944], [5.625, 5.966, 18.353], [2.048, 10.442, 21.947], [5.548, 5.193, 21.945], [5.548, 2.468, 22.141], [7.365, 1.06, 20.348], [5.548, 3.94, 23.528], [7.297, 6.604, 22.428], [2.184, 5.72, 17.949], [0.356, 1.205, 20.292], [9.139, 8.828, 18.07], [2.048, 2.467, 22.139], [3.806, 3.809, 19.373], [3.798, 2.792, 23.954], [3.797, 1.353, 22.43], [1.078, 5.065, 16.099], [7.298, 8.041, 23.955], [2.046, 5.193, 21.945], [2.048, 9.189, 23.529], [10.458, 6.332, 11.577], [7.424, 3.853, 19.755], [0.296, 6.603, 22.427], [5.548, 9.189, 23.53], [0.296, 1.353, 22.429], [2.047, 7.719, 22.137], [3.797, 10.483, 23.905], [4.783, 10.269, 15.688], [7.044, 6.458, 20.372], [0.131, 7.686, 18.793], [2.616, 8.875, 15.531], [7.296, 1.353, 22.43], [3.797, 6.604, 22.427], [5.541, 0.328, 19.776], [6.589, 6.118, 13.104], [0.403, 6.339, 20.305], [4.282, 6.104, 12.851], [4.18, 9.207, 19.807], [2.184, 4.783, 12.31], [6.728, 7.584, 11.527], [8.596, 7.352, 16.38], [0.384, 1.948, 14.112], [3.707, 2.253, 17.066], [8.482, 7.972, 14.277], [7.382, 5.485, 15.103], [9.602, 5.062, 16.022], [3.743, 0.532, 11.425], [2.717, 6.259, 15.358], [9.202, 1.083, 18.109], [0.53, 7.204, 16.718], [9.069, 6.252, 18.381], [7.689, 9.821, 12.467], [7.383, 2.761, 11.447], [7.028, 9.108, 16.4], [7.322, 1.286, 16.207]]}, "structure_after_r2SCAN": {"cell_angstrom": [10.5, 10.5, 29.0], "elements": "O Si Si O O O Si O O O O Si O Si Si O Si Si O O O Si Si O O O O O O O O O Si O O O Si Si O O O Si O O O O Si O Si O Si O O O O Si O O Si Si O O Si Si O O Si O Si O O O Hf O O Hf O O Hf O O O Hf Hf Hf O O Hf O O Hf O O Hf O O O Hf O O O O O O Hf Hf O O O O O O O O O O O Hf Hf O O O O O O Hf Hf O O Hf O O Hf Hf Hf O O O O Hf O Hf Hf Hf Ce O O O Pm O Ce Pm Pm O O O Pm O O O O O Pm O Pm", "tags": "110111100111101011111011101101111001010000000011000001100111110010010000122122112221122122111222111111122111211212221221112122122211222221111221111111111111111111111", "positions_angstrom": [[1.235, 2.454, 9.608], [2.042, 8.453, 9.207], [0.545, 3.571, 8.644], [5.608, 1.246, 17.449], [10.445, 4.573, 9.808], [4.831, 8.297, 16.88], [3.294, 10.276, 14.513], [4.433, 6.752, 5.057], [5.133, 9.379, 5.553], [8.164, 9.216, 9.897], [4.818, 5.47, 9.291], [9.391, 5.564, 10.616], [3.54, 3.1, 12.317], [8.955, 9.348, 6.693], [8.912, 9.479, 13.281], [5.259, 4.156, 5.113], [0.514, 7.894, 11.624], [4.915, 2.917, 13.21], [1.907, 7.458, 12.317], [4.948, 1.894, 9.752], [8.297, 5.067, 11.698], [8.358, 6.497, 7.947], [6.995, 9.196, 11.017], [4.753, 2.964, 14.829], [9.996, 2.759, 11.797], [4.256, 7.725, 7.494], [8.839, 6.555, 9.476], [10.233, 9.045, 12.423], [6.817, 6.023, 7.871], [3.56, 9.707, 13.012], [1.289, 4.338, 13.722], [9.27, 0.219, 14.249], [5.858, 0.758, 9.179], [9.848, 2.943, 7.67], [9.446, 10.3, 7.907], [6.007, 4.067, 12.715], [4.066, 5.213, 5.491], [0.372, 1.77, 10.881], [5.896, 3.523, 7.523], [5.955, 1.586, 5.598], [10.474, 4.151, 5.38], [6.244, 3.152, 5.977], [1.408, 8.662, 7.73], [2.59, 8.597, 5.49], [10.284, 9.016, 5.768], [8.441, 7.936, 7.267], [8.255, 4.184, 15.213], [9.796, 0.763, 10.277], [6.064, 0.06, 6.211], [7.864, 3.404, 5.791], [1.165, 8.214, 6.197], [2.559, 4.74, 5.043], [1.379, 4.453, 7.546], [7.481, 1.129, 9.23], [1.403, 1.119, 11.904], [1.242, 4.994, 5.995], [0.971, 6.608, 6.026], [2.633, 6.845, 9.227], [5.59, 8.981, 15.576], [8.758, 0.089, 9.304], [5.772, 10.057, 10.358], [7.048, 4.083, 9.717], [9.262, 3.897, 6.455], [3.867, 6.323, 8.284], [2.976, 9.577, 9.815], [5.434, 0.229, 7.711], [4.122, 8.143, 5.896], [0.682, 8.364, 10.114], [6.134, 4.733, 8.584], [9.126, 5.378, 7.097], [7.634, 10.082, 6.054], [3.843, 5.244, 7.09], [5.537, 7.691, 18.936], [5.529, 7.664, 21.563], [5.527, 10.387, 21.369], [5.601, 4.723, 19.245], [9.028, 7.663, 21.561], [7.28, 5.178, 23.324], [2.965, 7.47, 16.607], [8.438, 2.947, 14.16], [9.031, 10.387, 21.37], [0.278, 2.737, 23.374], [9.028, 3.885, 22.951], [9.002, 4.864, 19.275], [8.923, 10.204, 19.135], [3.777, 5.178, 23.324], [9.026, 2.413, 21.561], [2.22, 4.939, 19.27], [3.777, 7.986, 23.376], [7.278, 2.736, 23.38], [3.482, 7.638, 13.483], [6.876, 9.183, 18.929], [1.959, 0.911, 17.706], [9.03, 9.134, 22.953], [0.279, 7.986, 23.376], [0.279, 10.428, 23.327], [2.028, 8.52, 17.972], [2.214, 10.137, 19.279], [3.723, 1.098, 19.76], [5.648, 1.582, 12.632], [7.908, 3.421, 16.576], [0.296, 3.824, 18.93], [3.824, 6.288, 19.741], [0.277, 5.178, 23.324], [2.029, 3.884, 22.951], [0.329, 2.055, 17.896], [1.116, 3.212, 16.288], [2.443, 1.088, 14.757], [7.278, 10.427, 23.326], [0.216, 9.164, 19.541], [5.377, 7.912, 14.354], [9.03, 5.138, 21.367], [5.51, 6.008, 17.78], [2.029, 10.386, 21.369], [5.529, 5.138, 21.368], [5.529, 2.413, 21.564], [7.387, 1.023, 19.777], [5.529, 3.884, 22.951], [7.278, 6.549, 21.851], [2.066, 5.775, 17.464], [0.219, 1.144, 19.696], [9.143, 8.732, 17.61], [2.029, 2.412, 21.562], [3.759, 3.781, 18.7], [3.778, 2.737, 23.377], [3.778, 1.298, 21.852], [1.094, 5.143, 15.534], [7.279, 7.986, 23.378], [2.027, 5.138, 21.368], [2.029, 9.134, 22.952], [10.388, 6.39, 11.603], [7.349, 3.835, 19.241], [0.277, 6.548, 21.85], [5.529, 9.134, 22.953], [0.277, 1.298, 21.851], [2.028, 7.664, 21.56], [3.778, 10.428, 23.328], [4.778, 10.397, 15.245], [7.011, 6.415, 19.788], [0.195, 7.615, 18.232], [2.7, 8.884, 15.168], [7.277, 1.298, 21.853], [3.778, 6.549, 21.85], [5.565, 0.314, 19.205], [6.54, 6.132, 12.822], [0.392, 6.267, 19.749], [4.257, 6.134, 12.487], [4.158, 9.181, 19.277], [2.343, 4.953, 11.854], [6.532, 7.727, 11.405], [8.608, 7.308, 15.923], [0.422, 2.117, 13.872], [3.708, 2.212, 16.652], [8.47, 8.023, 13.908], [7.303, 5.496, 14.866], [9.63, 5.085, 15.335], [3.643, 0.806, 11.246], [2.81, 6.321, 14.939], [9.196, 0.979, 17.493], [0.446, 7.201, 16.123], [9.101, 6.163, 17.831], [7.68, 9.966, 12.296], [7.531, 2.782, 11.484], [7.103, 9.33, 15.891], [7.454, 1.299, 15.834]]}, "notes_on_the_results": {"known_limit": "Where our DFT code holds a lanthanide's 4f shell in the core, it uses pslibrary's PAW files with an added f projector. That projector was set by agreement with VASP, so a repeat in VASP isn't wholly independent. "}, "run_times": ["melt and quench of 2 cells with the learned potential PET-MAD, 64 runs (165 atoms): 2,588 to 6,067 s each on 4 vCPUs (AMD EPYC, Intel Xeon).", "r²SCAN relaxation in our DFT code, 128 runs (165 atoms): 529 to 2,604 s each on 16 vCPUs (AMD EPYC, Intel Xeon).", "HSE06 single point in our DFT code, 4 runs (165 atoms): 817 to 1,322 s each on 16 vCPUs (AMD EPYC, Intel Xeon)."]}